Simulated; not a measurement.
{"formula": "Rb2KCeCl8", "space_group": "P-1", "property": "relaxed structure and formation energy", "method": {"name": "r²SCAN+rVV10", "program": "dft", "known_error": "On compounds with a large volume per atom in our tests, it missed measured formation enthalpies by 0.06 eV per atom and volumes by 1.7% on average. Its competing phases and elements may have used any of our builds. Put on one zero, their energies agreed within 0.13 meV per atom in nine of ten, but about one magnetic run in fifty ended in another state."}, "notes": ["DFT took every step of the relaxation. No distortion of lower symmetry was looked for, except any that an order of spins or orbitals brings, so the crystal may be unstable against one.", "The hull is built from a list of measured and predicted phases of these elements, in the same method. Most of those were relaxed by a learned potential and then loosely by DFT, which in a few left the potential's cell as it was.", "A label such as Cl1 counts that element's sites, in the structure's order.", "The formation energy is relative to bcc Rb, bcc K, fcc Ce and Cl₂ molecules.", "Our list of phases has no other structure of this formula, so none was compared.", "Where the moments lie on non-metals, the gap in r²SCAN+rVV10 can be far narrower than a hybrid functional's.", "r²SCAN+rVV10 can choose the wrong magnetic order, or give one to a crystal that really has none."], "caution": "Some of these results are doubtful; see the notes after them.", "values": {"formation_energy_eV_per_atom": -2.111, "energy_above_hull_meV_per_atom": 72, "cohesive_energy_eV_per_atom": 3.56, "band_gap_eV": 1.02, "gap_is_direct": true, "least_direct_gap_eV": 1.02, "density_g_per_cm3": 2.87, "volume_Å3_per_atom": 30.54, "magnetic_order": "ferromagnetic", "kind_of_order_is_decided_in_this_method": false, "net_moment_μB_per_formula_unit": 1.0, "dimensions_of_bonding": 3, "is_polar": false, "nearest_neighbours_Å": {"Cl–Cl": 2.59, "Ce–Cl": 2.61, "K–Cl": 3.16, "Rb–Cl": 3.2}, "neighbours": {"Rb": "10 Cl at 3.20 to 3.68 Å", "K": "10 Cl at 3.16 to 3.80 Å [2 more Cl at 4.45 Å]", "Ce": "6 Cl (4 at 2.61 and 2 at 2.65 Å) [CeCl₆ octahedron, angles 85 to 95°]", "Cl1": "1 Cl at 2.59 Å, 1 K at 3.16 Å and 2 Rb at 3.20 and 3.21 Å", "Cl2 and Cl3": "1 Ce at 2.61 Å, 3 Rb at 3.34 to 3.63 Å and 1 K at 3.65 to 3.80 Å", "Cl4": "1 Ce at 2.65 Å, 2 K at 3.45 and 3.65 Å and 2 Rb at 3.68 Å"}, "lowest_mixture_of_other_formulas": [{"formula": "Rb2CeCl6", "space_group": "P-3m1", "share_of_atoms": 0.625, "formation_energy_eV_per_atom": -2.372, "structure_is_by_analogy": true}, {"formula": "K5CeCl9", "space_group": "Cmc2_1", "share_of_atoms": 0.208, "formation_energy_eV_per_atom": -2.328, "structure_is_by_analogy": true}, {"formula": "RbCl3", "space_group": "Pnma", "share_of_atoms": 0.111, "formation_energy_eV_per_atom": -1.3, "structure_is_by_analogy": true}, {"formula": "KCl3", "space_group": "Pnma", "share_of_atoms": 0.056, "formation_energy_eV_per_atom": -1.281, "structure_is_from": "our own calculations"}], "energy_above_that_mixture_meV_per_atom": 72}, "structure": {"cell": {"a": 5.851, "b": 7.273, "c": 9.104, "alpha": 88.99, "beta": 71.14, "gamma": 90.42}, "sites": [["Rb", "2i", 0.3633, 0.5031, 0.2948], ["K", "1a", 0, 0, 0], ["Ce", "1b", 0, 0, 0.5], ["Cl", "2i", 0.1871, 0.5942, 1.0024], ["Cl", "2i", 0.1764, 0.7344, 0.6252], ["Cl", "2i", 0.1972, 0.2479, 0.6268], ["Cl", "2i", 0.362, 0.0048, 0.2338]], "relaxed_in": "r²SCAN+rVV10", "before_relaxation": {"source": "a calculated one from the Alexandria database", "space_group": "P-1", "cell": {"a": 6.639, "b": 7.369, "c": 9.349, "alpha": 89.78, "beta": 89.54, "gamma": 89.57}, "sites": [["Rb", "2i", 0.4968, 0.5005, 0.26], ["K", "1a", 0, 0, 0], ["Ce", "1b", 0, 0, 0.5], ["Cl", "2i", 0.1687, 0.5913, 0.9996], ["Cl", "2i", 0.1997, 0.6895, 0.5029], ["Cl", "2i", 0.234, 0.1212, 0.7067], ["Cl", "2i", 0.2369, 0.1165, 0.2896]]}}, "notes_on_the_results": {"notes": ["The lowest orders that were compared lie within 1 meV per magnetic atom of each other, so in this method the crystal would order only below about 10 K, if at all, unless other pairs of spins couple more strongly.", "The crystal's relaxation moved far from the starting structure.", "Started from a learned potential's guess instead, DFT relaxes the crystal into another form, which isn't clearly lower.", "The magnetic order is undecided, since the lowest states are too close to rank with confidence.", "The band gap is direct, at the zone-boundary point k = (0, 0, 0.5). Both edges of the gap belong to the majority spin. The conduction bands are as low at the zone-boundary point k = (0.5, 0, 0.5), to within 0.01 eV. Here k is in the reciprocal axes of the conventional cell."]}, "run_times": {"relaxation_and_ground_state": ["The learned potential PET-MAD, first guess at the structure, which DFT may not use (12 atoms): 22 s on 4 vCPUs (AMD EPYC).", "r²SCAN+rVV10 single point, 31 runs (spin-polarised): from 4 s (12 atoms, 24 k-points, light settings) to 40 s (24 atoms, 56 k-points) on 16 vCPUs, summing to 5.9 min.", "r²SCAN+rVV10 single point, 5 runs (12 atoms, light settings): from 5 s (18 k-points) to 8 s (18 k-points, spin-polarised) on 4 vCPUs (AMD EPYC), summing to 32 s.", "r²SCAN+rVV10 relaxation, 8 runs (spin-polarised): from 13 s (12 atoms, 32 k-points, 2 steps) to 55 s (24 atoms, 60 k-points, 2 steps) on 16 vCPUs, summing to 3.2 min.", "r²SCAN+rVV10 single point (12 atoms, 18 k-points, spin-polarised, light settings): 29 s on 4 vCPUs (AMD EPYC).", "r²SCAN+rVV10 single point, 17 runs (spin-polarised, light settings): from 15 s (24 atoms, 12 k-points) to 44 s (24 atoms, 8 k-points) on 16 vCPUs, summing to 7.0 min.", "r²SCAN+rVV10 single point with band energies, 2 runs (12 atoms, 112 k-points, spin-polarised): 32 s (bands at 106 k-points) and 65 s (bands at 22 k-points) on 16 vCPUs (Intel Xeon).", "Together these used 4.8 vCPU-hours."]}}